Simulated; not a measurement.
{"formula": "ZnSiAs2", "space_group": "R3m", "property": "optical response and colour of a metal", "method": {"name": "r²SCAN", "program": "dft", "known_error": "In our tests on 21 metals, its reflectance near 633 nm missed the measured one by 4 percentage points in the median, but by 19 to 28 in copper, TiN and AuAl₂, and in an earlier test by 38 in VN."}, "notes": ["The spectrum is that of independent particles, without local fields or spin–orbit coupling. The free electrons' damping isn't calculated, but taken as 0.1 eV. The transitions between bands are smeared by 0.1 eV, and their lifetimes, which would smooth peaks and dips, are left out.", "A reflectance is a flat surface's at normal incidence, and the colour is that of its mirror reflection in daylight. They and ε are means over polarisations. The film is free-standing and has that mean ε, and the sunlight is AM1.5G. The sphere is far smaller than the wavelength, and a value for a range is a mean over photon energy."], "caution": "Some of these results are doubtful; see the notes after them.", "values": {"unscreened_plasma_energy_of_free_electrons_eV": null, "polarisation_of_plasmon_and_onset": "none, as they are those of the mean ε", "lowest_plasmon_eV": null, "interband_onset_eV": null, "reflectance_percent": {"450 nm": 36, "550 nm": 33, "633 nm": 31, "650 nm": 31}, "permittivity_at_633_nm": {"ε1": 11, "ε2": 4.1}, "interband_ε2": {"0.5 eV": 6.3, "0.75 eV": 2.5, "1 eV": 4.4, "1.25 eV": 4.0, "1.5 eV": 3.1, "2 eV": 3.9, "3 eV": 7.5, "5 eV": 16}, "colour_CIELAB": {"L*": 64, "a*": -1, "b*": -4, "C*": 4}, "sunlight_absorbed_by_an_opaque_piece_percent": 68, "daylight_through_a_10_nm_film_percent": 53, "width_of_hyperbolic_range_eV": 0.0, "absorption_of_a_small_sphere_in_water_um2_per_um3": {"400 to 700 nm": 4.5, "700 to 1350 nm": 2.7}, "mean_interband_ε2_from_800_to_2500_nm": 3.7}, "structure": {"cell": {"a": 3.956, "c": 19.28}, "sites": [["Zn", "3a", 0, 0, 0], ["Si", "3a", 0, 0, 0.4842], ["As", "3a", 0, 0, 0.3658], ["As", "3a", 0, 0, 0.8685]], "relaxed_in": "r²SCAN", "starting_structure": "a calculated one from the Materials Project"}, "ground_state": {"method": "r²SCAN", "program": "dft", "energy_above_hull_meV_per_atom": 110, "magnetic_order": "none"}, "notes_on_the_results": {"notes": ["In this method it is a semimetal, whose few free carriers depend on how the Fermi level is smeared. Their plasma energy comes out about 1.3 eV (1.4 across c and 0.9 along c), which is too rough to count as a value, and the plasmon gets none either.", "Up to 8 eV, the mean ε₂ of the transitions between bands has local peaks of 4.7 at 1.1 eV and 23 at 4.2 eV. It is already over 1 at 0.3 eV, the lowest energy that is looked at, so no onset is given.", "At 633 nm, depending on the polarisation, it reflects 29% across c and 37% along c, a contrast of 8 points.", "Between 0.5 and 5 eV, a small sphere of it in water absorbs with its most prominent peak at 0.56 eV, where its cross-section for each volume is 4.4 μm² per μm³ and ε is 0.46 + 7.2i for the polarisation that absorbs most. By 5 eV that cross-section has risen further, to 32. The sphere's plasmon needs ε₁ near −3.5 and a small ε₂.", "From 4.91 eV to 5.17 eV, ε₁ is negative for one polarisation and positive for another, and that is the widest of several such stretches. But to count as hyperbolic it has to be larger in size than ε₂ in both, and no such range is 0.05 eV wide. Within that stretch it comes nearest at 5.08 eV, where ε is 0.36 + 15i across c and −6.5 + 18i along c.", "The remaining notes are on the crystal's structure and ground state.", "The crystal lies 110 meV per atom above another structure of this formula, one from the Materials Project in space group I-42d."]}, "run_times": {"this_property": ["r²SCAN single point with independent-particle optics (4 atoms, 864 k-points, 26 empty bands): 12 min on 4 vCPUs (AMD EPYC)."]}}